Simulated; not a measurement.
{"material": "ZrO2 with Ti on 6.25% of the cation sites, as a (001) film at +3% biaxial strain", "series": ["Fluorite oxides with 2 Ti on cation sites, in a cell of 32 formula units, as a (001) film at +3% strain: the host changes", "ZrO2 with 2 X on cation sites, in a cell of 32 formula units, as a (001) film at +3% strain: the element X changes", "ZrO2 with 2 Ti on cation sites, in a cell of 32 formula units, as a (001) film: the strain changes"], "method": "Plane-wave PAW DFT in our DFT code, with static nuclei, in a neutral periodic cell of 32 formula units, Zr30Ti2O64. Structures were searched with the learned potential PET-MAD, which also proposed the steps, and relaxed on r²SCAN+rVV10's forces at the k-point (¼, ¼, ¼). Values in r²SCAN, PBEsol and LDA are each relaxed again in that functional, on its own lattice, and HSE06's are single points on the r²SCAN+rVV10 structures. Energies, gaps and charges are taken on four k-points that include Γ, after a search for lower electronic states, which also tries spin in the main method, and in the others if the gap is narrow. A gap is between the last filled and the first empty level there, a defect's included. The smooth cutoff is centred at 570 eV, or 510 eV in HSE06. The film is a bulk cell with no surfaces, whose plane is held at this strain from the same composition's stress-free polar phase (positive is tensile). It can stretch and shear out of that plane. The polar phase's long axis is a, its polar and spacer layers alternate along b, and its polar axis is c. Space groups are those of the pure oxides. Each phase was tested for a plateau by relaxing its atoms further, towards 0.001 eV/Å, and then its cell if they moved, and any fall of over 0.5 meV per formula unit was kept. The cations are in one fixed quasi-random arrangement. Coordinations are Hoppe's effective ones, with their weighted bond lengths. The search for the tetragonal phase leans against forms in which Hf and Zr lose their eighth bond, and of two searches for a sevenfold phase, one that keeps it whole is preferred to one that half collapses. Each rival phase is clamped to the same plane, in the lowest of the orientations that fit it best. The polar phase has the film's named orientation, and is listed again in its own lowest one, which is the fair match for its rivals. Lattices are in the first one's axes. The orientations that are tried follow the pure phase's shape and symmetry, so with dopants or vacancies an untried one can lie lower. The other methods keep the main one's orientations, which needn't be their lowest, as the functionals differ in how far they favour a denser one. A phase that wasn't found may last in an orientation that fits less well. Two cells' levels are lined up by the mean electrostatic potential at their O atoms. There is no vibrational, surface or interface energy.", "known_errors": ["The checks against measurements give mean differences, for r²SCAN+rVV10 unless another method is named. Our marks were set beforehand. A value's is in brackets, and changes between compositions or stresses have to be within 50% of their size, with 80% going the right way.", "The polar phase's lattice constants, against measured ones of HfO2 with Ce, Y or Zr and of ZrO2: 0.6% off on 16 values (mark 1%). This met our marks.", "The HSE06 gap, against a film of Hf0.5Zr0.5O2: 6% too high on 1 value (mark 10%). This met our marks.", "The tetragonal phase's energy over the monoclinic's at 0 K, against the heats of that change in hot HfO2 and ZrO2: 28% too high on 2 values (mark 30%); the change is 98% off. This missed our marks.", "Whether the dopants with which one lab found a high remanent polarisation (Y, La, Sr, Ba, Nd, Sm and Er) favour polar over monoclinic HfO2, at 6.25%, more than those with a low one (Al, Ga, In, Mg, Co and Ni): 42 of 42 pairs go the right way. This met our marks. The order within either group wasn't tested.", "Which way HfO2's phases move with more Y, Sr, Ba, Mg or Ce, against experiment: 5 of 6 go the right way. This met our marks. The wrong one is Mg's.", "Other dopants weren't checked, nor the effects of vacancies or strain.", "VASP's r²SCAN+rVV10 differs by 6% on 23 energies (of 36 meV per formula unit on average).", "In undoped crystals, on 33 energies (of 47 meV per formula unit on average), the differences from the RPA are 6% for r²SCAN+rVV10, 33% for r²SCAN, 13% for PBEsol, 35% for LDA and 50% for HSE06.", "A doped cell's stress-free phases are searched twice, the second time harder. So a lower form may remain.", "Another quasi-random arrangement of the dopants changed 84 energies between phases by 24% on average, and 28 meV per formula unit at most."], "doubts": ["Some of these results are doubtful; see the notes after them."], "energy_over_the_polar_phase_meV_per_formula_unit": {"monoclinic (P2₁/c)": {"r²SCAN+rVV10": -88.3, "PBEsol": -106.9, "LDA": -102.4, "HSE06": -112.3, "methods_agree_on_the_sign": "yes among these, but the polar phase isn't kept in r²SCAN"}, "antipolar orthorhombic (Pbca)": {"r²SCAN+rVV10": -3.7, "PBEsol": -4.4, "LDA": -16.5, "HSE06": 20.1, "methods_agree_on_the_sign": "no among these, but the polar phase isn't kept in r²SCAN"}, "best-oriented polar": {"r²SCAN+rVV10": -19.0, "PBEsol": -17.1, "LDA": -17.3, "HSE06": -20.4, "methods_agree_on_the_sign": "yes among these, but the polar phase isn't kept in r²SCAN"}}, "lowest_of_these": {"r²SCAN+rVV10": "monoclinic", "PBEsol": "monoclinic", "LDA": "monoclinic", "HSE06": "monoclinic"}, "changes": {"from": "ZrO2 with Ti on 6.25% of the cation sites, as a (001) film at 0% biaxial strain", "the monoclinic (P2₁/c) phase's energy over that of the polar phase in the film's named orientation, in meV per formula unit": {"r²SCAN+rVV10": -56.4, "PBEsol": -57.2, "LDA": -63.6, "HSE06": -59.9, "methods_agree_on_the_sign": "yes among these, but the polar phase isn't kept in r²SCAN"}, "the antipolar orthorhombic (Pbca) phase's energy over that of the polar phase in the film's named orientation, in meV per formula unit": {"r²SCAN+rVV10": 5.2, "PBEsol": 2.7, "LDA": -5.8, "HSE06": 19.3, "methods_agree_on_the_sign": "no among these, but the polar phase isn't kept in r²SCAN"}, "the best-oriented polar phase's energy over that of the polar phase in the film's named orientation, in meV per formula unit": {"r²SCAN+rVV10": -19.0, "PBEsol": -17.1, "LDA": -17.3, "HSE06": -20.4, "methods_agree_on_the_sign": "yes among these, but the polar phase isn't kept in r²SCAN"}, "the polar phase's gap, in eV": {"r²SCAN+rVV10": 0.11, "PBEsol": 0.1, "LDA": 0.07, "HSE06": 0.11, "methods_agree_on_the_sign": "yes among these, but the polar phase isn't kept in r²SCAN"}, "the polar phase's last filled and first empty levels, in eV": {"HSE06": [-0.08, 0.02]}}, "phases": {"polar orthorhombic (Pca2₁)": {"search": "PET-MAD relaxed 17 starts, of which 14 kept this phase, and r²SCAN+rVV10 refined 2.", "r²SCAN+rVV10": {"a_b_c_A": [5.422, 5.192, 4.998], "angles_deg": [90.6, 89.5, 90.0], "volume_per_cation_site_A3": 35.17, "by_element": {"Ti": {"coordination": 5.2, "bond_A": 1.966, "bader_charge_e": 2.35}, "Zr": {"coordination": 6.2, "bond_A": 2.145, "bader_charge_e": 2.69}, "O": {"coordination": 3.1, "bond_A": 2.132, "bader_charge_e": -1.33}}, "mean_anion_shifts_from_fluorite_A": {"tetragonal_along_a": 0.419, "polar_along_c": 0.21, "antipolar_along_c": 0.252}, "mean_stress_in_the_plane_GPa": 9.3, "rms_shift_from_the_pure_phase_A": 0.17}, "PBEsol": {"a_b_c_A": [5.406, 5.181, 4.983], "angles_deg": [90.6, 89.5, 90.0]}, "LDA": {"a_b_c_A": [5.357, 5.145, 4.932], "angles_deg": [90.5, 89.9, 90.0]}, "gap_eV": {"r²SCAN+rVV10": 3.53, "PBEsol": 3.13, "LDA": 3.11, "HSE06": 4.79}}, "monoclinic (P2₁/c)": {"search": "PET-MAD relaxed 18 starts, of which 18 kept this phase, and r²SCAN+rVV10 refined 2.", "r²SCAN+rVV10": {"a_b_c_A": [5.422, 5.192, 5.093], "angles_deg": [90.0, 99.4, 90.0], "volume_per_cation_site_A3": 35.36, "by_element": {"Ti": {"coordination": 5.1, "bond_A": 1.983, "bader_charge_e": 2.34}, "Zr": {"coordination": 6.6, "bond_A": 2.143, "bader_charge_e": 2.68}, "O": {"coordination": 3.3, "bond_A": 2.135, "bader_charge_e": -1.33}}, "mean_stress_in_the_plane_GPa": 3.9}, "r²SCAN": {"a_b_c_A": [5.446, 5.204, 5.105], "angles_deg": [90.0, 99.4, 90.0]}, "PBEsol": {"a_b_c_A": [5.406, 5.181, 5.086], "angles_deg": [90.0, 99.8, 90.0]}, "LDA": {"a_b_c_A": [5.357, 5.145, 5.048], "angles_deg": [90.0, 99.9, 90.0]}, "gap_eV": {"r²SCAN+rVV10": 3.48, "r²SCAN": 3.53, "PBEsol": 3.07, "LDA": 3.05, "HSE06": 4.72}, "last_filled_and_first_empty_levels'_shifts_from_the_polar_phase_eV": {"HSE06": [0.04, -0.03]}}, "antipolar orthorhombic (Pbca)": {"search": "PET-MAD relaxed 17 starts, of which 17 kept this phase, and r²SCAN+rVV10 refined 1.", "r²SCAN+rVV10": {"a_b_c_A": [5.422, 5.192, 4.886], "volume_per_cation_site_A3": 34.38, "by_element": {"Ti": {"coordination": 5.8, "bond_A": 2.043, "bader_charge_e": 2.34}, "Zr": {"coordination": 6.8, "bond_A": 2.168, "bader_charge_e": 2.69}, "O": {"coordination": 3.4, "bond_A": 2.154, "bader_charge_e": -1.33}}, "mean_stress_in_the_plane_GPa": 11.0}, "r²SCAN": {"a_b_c_A": [5.446, 5.204, 4.9]}, "PBEsol": {"a_b_c_A": [5.406, 5.181, 4.876]}, "LDA": {"a_b_c_A": [5.357, 5.145, 4.837]}, "gap_eV": {"r²SCAN+rVV10": 3.31, "r²SCAN": 3.31, "PBEsol": 2.94, "LDA": 2.94, "HSE06": 4.54}, "last_filled_and_first_empty_levels'_shifts_from_the_polar_phase_eV": {"HSE06": [-0.03, -0.28]}}, "tetragonal (P4₂/nmc)": {"search": "PET-MAD relaxed 1 start, of which 0 kept this phase, and r²SCAN+rVV10 refined 1.", "not_found": "In r²SCAN+rVV10 it relaxed to a structure nearer to the monoclinic phase. It ended 0.08 Å rms from the pure monoclinic phase, with 0 atoms over 0.7 Å from its sites, and 11% of the way to the Pbcn phase. That end lies at -88.0 meV per formula unit from the polar phase."}, "best-oriented polar": {"search": "PET-MAD relaxed 18 starts, of which 18 kept this phase, and r²SCAN+rVV10 refined 2.", "r²SCAN+rVV10": {"a_b_c_A": [5.422, 5.192, 4.965], "angles_deg": [90.5, 90.0, 90.0], "volume_per_cation_site_A3": 34.94, "by_element": {"Ti": {"coordination": 5.4, "bond_A": 1.975, "bader_charge_e": 2.36}, "Zr": {"coordination": 6.3, "bond_A": 2.144, "bader_charge_e": 2.69}, "O": {"coordination": 3.1, "bond_A": 2.13, "bader_charge_e": -1.33}}, "mean_stress_in_the_plane_GPa": 7.4}, "r²SCAN": {"a_b_c_A": [5.446, 5.204, 4.983], "angles_deg": [90.6, 90.0, 90.0]}, "PBEsol": {"a_b_c_A": [5.406, 5.181, 4.951], "angles_deg": [90.5, 90.0, 90.0]}, "LDA": {"a_b_c_A": [5.357, 5.145, 4.904], "angles_deg": [90.5, 90.0, 90.0]}, "gap_eV": {"r²SCAN+rVV10": 3.57, "r²SCAN": 3.64, "PBEsol": 3.14, "LDA": 3.09, "HSE06": 4.84}, "last_filled_and_first_empty_levels'_shifts_from_the_polar_phase_eV": {"HSE06": [-0.01, 0.04]}}, "non-polar orthorhombic (Pbcn)": {"not_found": "It wasn't found without stress, so it wasn't tried as a film."}}, "r²SCAN+rVV10_structure_of_the_polar_phase": {"cell_A": [[10.844, 0.0, 0.0], [0.0, 10.383, 0.0], [0.086, -0.101, 9.995]], "fractional_positions": {"Ti": "0.0257 0.9924 0.0059; 0.2249 0.4985 0.2632", "Zr": "0.0162 0.0065 0.4994; 0.9880 0.2350 0.2400; 0.9810 0.2399 0.7526; 0.0211 0.5048 0.0048; 0.0088 0.5013 0.5025; 0.9874 0.7426 0.2535; 0.9866 0.7449 0.7504; 0.2374 0.0085 0.2480; 0.2301 0.0046 0.7559; 0.2674 0.2565 0.0104; 0.2640 0.2403 0.5013; 0.2325 0.5077 0.7454; 0.2681 0.7393 0.0028; 0.2603 0.7403 0.4939; 0.5100 0.0062 0.0012; 0.5126 0.0072 0.4974; 0.4932 0.2482 0.2526; 0.4809 0.2456 0.7494; 0.5191 0.5118 0.9955; 0.5161 0.5027 0.4998; 0.4890 0.7451 0.2493; 0.4807 0.7445 0.7430; 0.7375 0.0060 0.2436; 0.7291 0.0099 0.7479; 0.7611 0.2504 0.9988; 0.7672 0.2425 0.4959; 0.7393 0.5065 0.2485; 0.7374 0.5123 0.7465; 0.7640 0.7498 0.0000; 0.7631 0.7481 0.5011", "O": "0.1472 0.1391 0.1229; 0.1098 0.1392 0.3744; 0.1415 0.1394 0.6281; 0.0817 0.1158 0.8749; 0.0766 0.3989 0.1727; 0.1821 0.4059 0.4210; 0.0688 0.4032 0.6714; 0.1801 0.4017 0.9166; 0.1573 0.6268 0.1323; 0.1011 0.6328 0.3768; 0.1385 0.6404 0.6258; 0.1072 0.6416 0.8798; 0.0718 0.9025 0.1682; 0.1781 0.9008 0.4155; 0.0687 0.9032 0.6691; 0.1799 0.9024 0.9284; 0.3968 0.1246 0.1254; 0.3590 0.1086 0.3749; 0.3900 0.1108 0.6250; 0.3417 0.1224 0.8761; 0.3208 0.3673 0.1817; 0.4326 0.3406 0.4273; 0.3191 0.3477 0.6704; 0.4308 0.3500 0.9255; 0.4108 0.6322 0.1073; 0.3448 0.6078 0.3552; 0.3885 0.6117 0.6123; 0.3565 0.6121 0.8657; 0.3253 0.8546 0.1679; 0.4281 0.8421 0.4235; 0.3146 0.8445 0.6699; 0.4270 0.8517 0.9133; 0.6464 0.1390 0.1214; 0.6095 0.1372 0.3709; 0.6395 0.1420 0.6210; 0.5912 0.1349 0.8717; 0.5748 0.4043 0.1676; 0.6800 0.4007 0.4182; 0.5688 0.4081 0.6744; 0.6834 0.4097 0.9182; 0.6528 0.6369 0.1214; 0.6035 0.6339 0.3705; 0.6409 0.6391 0.6201; 0.6066 0.6452 0.8702; 0.5721 0.9046 0.1697; 0.6792 0.9047 0.4191; 0.5676 0.9043 0.6679; 0.6807 0.9095 0.9239; 0.9019 0.1019 0.1057; 0.8602 0.1106 0.3634; 0.8911 0.1120 0.6161; 0.8331 0.1369 0.8550; 0.8256 0.3430 0.1722; 0.9322 0.3430 0.4162; 0.8217 0.3526 0.6637; 0.9320 0.3511 0.9227; 0.9006 0.6107 0.1260; 0.8535 0.6130 0.3755; 0.8911 0.6142 0.6249; 0.8567 0.6224 0.8735; 0.8211 0.8418 0.1763; 0.9298 0.8461 0.4239; 0.8189 0.8470 0.6756; 0.9343 0.8629 0.9259"}}, "notes_on_the_results": {"doubts": ["In r²SCAN, the polar phase relaxed to a structure nearer to the monoclinic phase. It ended 0.09 Å rms from the pure monoclinic phase, with 0 atoms over 0.7 Å from its sites, and 13% of the way to the Pbcn phase."]}, "run_times": ["one phase's search with PET-MAD, and its r²SCAN+rVV10 relaxations in our DFT code, 5 runs (96 atoms): 165 to 305 s each on 4 vCPUs (AMD EPYC).", "one phase's search with PET-MAD, and its r²SCAN+rVV10 relaxations in our DFT code, 5 runs (96 atoms): 132 to 259 s each on 8 vCPUs (AMD EPYC).", "tighter r²SCAN+rVV10 relaxations of the phases in our DFT code, 5 runs (96 atoms): 56 to 129 s each on 8 vCPUs (AMD EPYC, Intel Xeon).", "one phase's r²SCAN+rVV10 relaxations in our DFT code as a clamped film, with starts and steps from PET-MAD, 5 runs (96 atoms): 205 to 545 s each on 8 vCPUs (AMD EPYC, Intel Xeon).", "r²SCAN+rVV10 single points in our DFT code, with a search for lower electronic states and Bader charges (96 atoms): 1,060 s on 8 vCPUs (AMD EPYC).", "the phases, bands and saddle relaxed again in r²SCAN, in our DFT code, with steps from PET-MAD (96 atoms): 371 s on 8 vCPUs (Intel Xeon).", "tighter r²SCAN relaxations of the phases in our DFT code (96 atoms): 229 s on 8 vCPUs (Intel Xeon).", "r²SCAN single points in our DFT code, with a search for lower electronic states (96 atoms): 458 s on 8 vCPUs (Intel Xeon).", "the phases, bands and saddle relaxed again in PBEsol, in our DFT code, with steps from PET-MAD (96 atoms): 3,407 s on 8 vCPUs (Intel Xeon).", "tighter PBEsol relaxations of the phases in our DFT code (96 atoms): 192 s on 8 vCPUs (AMD EPYC).", "PBEsol single points in our DFT code, with a search for lower electronic states (96 atoms): 227 s on 8 vCPUs (Intel Xeon).", "the phases, bands and saddle relaxed again in LDA, in our DFT code, with steps from PET-MAD (96 atoms): 4,155 s on 8 vCPUs (Intel Xeon).", "tighter LDA relaxations of the phases in our DFT code (96 atoms): 254 s on 8 vCPUs (Intel Xeon).", "LDA single points in our DFT code, with a search for lower electronic states (96 atoms): 142 s on 8 vCPUs (AMD EPYC 9755).", "HSE06 single points in our DFT code, with a search for lower electronic states, 2 runs (96 atoms): 19 to 54 s each on one H100."]}